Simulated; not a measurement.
{"material": "amorphous SiO₂/largely crystalline HfO₂ with an oxide layer of 75% Ba and 25% Lu", "family": "dipole layers between amorphous silica and largely crystalline hafnia", "design": {"dopant": "Ba", "codopant": "Lu", "share": 25}, "added_cations_1e14_per_cm2": {"Ba": 5.44, "Lu": 1.81}, "method": "Learned potentials made this structure. NEP89 quenched the two films, and PET-MAD relaxed them, and then, with every mass set to 25 u, melted the middle of the stack at 5000 K, held it at 3200 K for 4.5 ps, cooled it to 1400 K in 9 ps and then to 100 K, and relaxed it. r²SCAN at 500 eV (PAW, Γ point, dipole correction) then relaxed it for up to 12 steps, towards 0.12 eV/Å. Atoms tagged 0 stayed where the potentials put them, and those tagged 2 moved as one body. The undoped stacks' and crystalline oxides' values were calculated beforehand in the DFT code, with the same PAW files. A threshold shift is the vacuum step of a blank, which is the same stack with a layer of HfO₂, less this stack's.", "check_against_measurements": "This method missed its check: for six elements, differences between mean shifts were 0.32 V off, where 0.25 was allowed and predicting no change gives 0.44. That supports a large change's direction, and not its size. The other quantities are unchecked. No measured shift was compared for Ba. No measured shift was compared for Lu.", "limits": "There is no silicon channel, gate metal or fixed charge, and the layer was put at the interface by hand. The potentials have no explicit long-range electrostatics. PET-MAD's energies favour large dipoles more than r²SCAN's do, so it probably exaggerates differences between layers. The slab's free faces can set its gap. The melt's height is fixed by an assumed volume for each oxide, which the added thickness mostly repeats.", "note": "This is one small glass. Its step scatters from glass to glass by 0.6 to 1.2 V, depending on the layer, so only the mean of many is a prediction. A state's shares are as the DFT code divides it among the atoms, and another division would give other shares.", "zero_of_the_shifts": "The blank only adds HfO₂ to HfO₂, which should shift nothing, yet its vacuum step lies 0.26 ± 0.05 V from that of the stack with no layer, for an unknown cause. So the zero of these shifts is unsure by about that much, and those from the blank were mostly more negative than the measured ones.", "threshold_shift_of_all_cells_V": {"mean": -1.091, "standard_error": 0.083, "cells": 128, "mean_from_the_stack_with_no_layer": -0.827}, "r2SCAN": {"vacuum_step_hafnia_less_silica_eV": 0.363, "slab_gap_eV": 3.045, "highest_filled_state_shares": {"O": 0.95, "Si": 0.0, "Hf": 0.05, "Ba": 0.0, "Lu": 0.0}, "lowest_empty_state_shares": {"O": 0.56, "Si": 0.43, "Hf": 0.0, "Ba": 0.01, "Lu": 0.0}, "threshold_shift_V": -1.418, "largest_force_left_eV_per_angstrom": 0.074, "dopants": {"Ba": {"effective_coordination_number": 6.0, "oxygen_bond_angstrom": 2.713, "share_of_its_oxygens_on_Si": 0.7, "share_of_its_oxygens_on_Hf": 0.53}, "Lu": {"effective_coordination_number": 4.76, "oxygen_bond_angstrom": 2.161, "share_of_its_oxygens_on_Si": 0.5, "share_of_its_oxygens_on_Hf": 0.5}}, "Si_O_Si_bridges": 38, "oxygens_on_one_Si": 19, "O_O_bonds": 0}, "structure_from_the_learned_potentials": {"cell_angstrom": [10.5, 10.5, 30.0], "elements": "O Si O O O Si Si Si Si O O Si O O Si O O Si O O O Si O O O O O Si Si Si O O O O O Si O Si O Si O O O Si Si O O O Si Si O O Si O Si O O O O O O Si O O Si O O O O O O Si Hf O O Hf O Hf O Hf O O Hf O Hf O O O O O Hf Hf Hf O O Hf O O O Hf O Hf O Hf O O O O Hf Hf Hf Hf O Hf O O O Hf O O O O O Hf O Hf O O O O Hf O O O O Hf O O O O O Hf O O O Ba Lu Lu O O O Ba Ba Ba Ba O Ba O O O O", "tags": "00010110100001111010110111100011010001011100000110011110100001100101011122221121112222111111222122112222111122111222211221212211111221112122221111111111111111111", "positions_angstrom": [[9.705, 2.914, 5.498], [5.353, 4.503, 6.908], [2.316, 9.972, 6.022], [4.285, 4.052, 11.012], [0.91, 6.389, 7.838], [8.928, 6.172, 11.865], [8.585, 1.579, 15.398], [0.956, 6.766, 6.239], [2.924, 7.471, 11.587], [6.154, 0.969, 8.104], [7.594, 1.298, 5.936], [10.492, 2.656, 8.648], [0.578, 3.699, 7.552], [8.994, 9.442, 9.204], [2.759, 4.564, 11.277], [1.945, 7.417, 10.26], [4.125, 10.026, 14.139], [9.18, 1.547, 6.274], [5.102, 10.266, 10.444], [6.654, 5.392, 6.529], [7.71, 2.815, 16.009], [5.734, 8.947, 11.239], [1.204, 1.643, 9.026], [6.374, 9.47, 12.595], [8.03, 7.089, 12.862], [4.344, 2.029, 9.516], [6.65, 2.99, 10.316], [7.882, 5.614, 7.535], [3.874, 9.891, 6.559], [2.011, 6.292, 9.024], [4.198, 4.55, 15.316], [6.824, 8.333, 10.206], [5.508, 2.968, 6.391], [2.37, 8.547, 12.661], [10.183, 0.298, 5.925], [0.75, 9.684, 6.488], [4.953, 0.424, 5.856], [8.238, 8.004, 9.513], [9.308, 1.839, 7.873], [2.744, 4.428, 15.931], [0.311, 10.306, 10.874], [1.864, 3.444, 12.01], [0.666, 5.363, 5.416], [6.073, 1.426, 6.538], [3.725, 6.947, 6.721], [9.153, 5.271, 6.69], [5.13, 4.514, 8.53], [2.429, 5.679, 16.96], [8.051, 3.835, 10.13], [10.303, 4.247, 6.231], [4.221, 5.457, 6.264], [9.559, 3.184, 9.95], [10.444, 10.217, 9.364], [9.23, 8.076, 14.985], [5.151, 3.439, 9.793], [3.804, 10.355, 8.123], [1.566, 0.123, 13.903], [2.442, 7.147, 5.785], [4.506, 8.368, 6.484], [0.769, 9.697, 8.121], [0.193, 8.203, 6.022], [8.0, 7.166, 14.516], [7.547, 0.634, 14.546], [7.91, 7.113, 8.185], [4.909, 0.551, 9.073], [4.468, 7.917, 11.3], [7.689, 4.542, 8.756], [2.1, 4.87, 9.784], [3.37, 6.848, 8.318], [2.38, 8.469, 15.392], [9.168, 7.145, 10.547], [2.602, 9.386, 14.107], [0.819, 6.539, 24.146], [0.811, 2.537, 22.578], [0.819, 5.062, 22.762], [4.317, 1.285, 24.158], [8.018, 5.666, 15.099], [6.05, 9.797, 14.69], [2.569, 5.388, 24.578], [0.761, 2.288, 20.564], [7.771, 3.831, 18.922], [9.759, 5.054, 17.303], [6.067, 3.948, 23.052], [6.069, 0.137, 24.584], [0.816, 1.282, 24.157], [7.815, 10.315, 22.763], [9.566, 1.291, 20.197], [1.49, 4.1, 14.964], [2.592, 3.658, 20.829], [1.14, 5.892, 19.355], [4.42, 7.627, 20.475], [4.27, 2.195, 20.462], [7.818, 6.538, 24.148], [4.314, 7.786, 22.57], [0.817, 10.317, 22.756], [7.953, 4.622, 16.769], [2.566, 2.579, 24.532], [7.812, 2.538, 22.572], [6.086, 3.634, 20.962], [7.846, 7.933, 20.432], [6.07, 7.828, 24.526], [7.817, 1.286, 24.156], [4.318, 10.313, 22.769], [2.567, 3.946, 23.056], [7.47, 1.103, 18.628], [4.14, 0.84, 18.751], [9.347, 9.136, 20.808], [5.971, 9.032, 20.777], [6.067, 9.2, 23.054], [9.566, 9.203, 23.042], [5.983, 10.219, 18.833], [2.543, 4.564, 18.82], [6.578, 7.894, 14.915], [4.318, 6.533, 24.153], [2.561, 7.831, 24.523], [9.56, 2.582, 24.534], [7.813, 7.788, 22.563], [9.925, 4.959, 19.318], [4.035, 5.986, 19.336], [9.568, 5.393, 24.576], [4.317, 5.062, 22.763], [9.7, 2.172, 14.334], [9.568, 7.833, 24.513], [2.662, 9.997, 19.299], [4.314, 2.534, 22.573], [2.566, 9.199, 23.048], [4.52, 3.512, 18.955], [2.401, 1.073, 20.547], [0.98, 9.976, 18.267], [2.749, 8.825, 20.881], [5.948, 4.965, 19.41], [9.569, 0.138, 24.574], [6.068, 5.386, 24.576], [5.986, 1.136, 20.543], [4.264, 8.739, 18.746], [7.722, 2.302, 20.321], [2.563, 0.136, 24.577], [9.618, 3.732, 20.947], [7.817, 5.065, 22.76], [0.82, 7.787, 22.559], [6.064, 2.579, 24.527], [9.566, 3.95, 23.057], [0.812, 3.285, 18.867], [8.706, 6.447, 19.531], [2.75, 3.235, 17.08], [2.514, 0.979, 11.4], [0.283, 3.83, 13.39], [9.27, 10.338, 18.676], [7.594, 8.944, 18.658], [2.892, 5.938, 12.133], [10.238, 5.658, 12.601], [4.56, 7.131, 16.5], [9.59, 9.798, 13.115], [0.481, 7.404, 16.79], [5.163, 2.4, 16.633], [8.1, 4.845, 11.381], [1.239, 1.381, 16.197], [5.743, 10.165, 16.662], [6.182, 6.517, 20.605], [6.283, 5.418, 17.475], [9.34, 0.724, 16.556]]}, "structure_after_r2SCAN": {"cell_angstrom": [10.5, 10.5, 30.0], "elements": "O Si O O O Si Si Si Si O O Si O O Si O O Si O O O Si O O O O O Si Si Si O O O O O Si O Si O Si O O O Si Si O O O Si Si O O Si O Si O O O O O O Si O O Si O O O O O O Si Hf O O Hf O Hf O Hf O O Hf O Hf O O O O O Hf Hf Hf O O Hf O O O Hf O Hf O Hf O O O O Hf Hf Hf Hf O Hf O O O Hf O O O O O Hf O Hf O O O O Hf O O O O Hf O O O O O Hf O O O Ba Lu Lu O O O Ba Ba Ba Ba O Ba O O O O", "tags": "00010110100001111010110111100011010001011100000110011110100001100101011122221121112222111111222122112222111122111222211221212211111221112122221111111111111111111", "positions_angstrom": [[9.705, 2.914, 5.498], [5.353, 4.503, 6.908], [2.316, 9.972, 6.022], [4.274, 4.046, 11.015], [0.91, 6.389, 7.838], [8.914, 6.226, 11.823], [8.411, 1.578, 15.24], [0.956, 6.766, 6.239], [2.872, 7.47, 11.567], [6.154, 0.969, 8.104], [7.594, 1.298, 5.936], [10.492, 2.656, 8.648], [0.578, 3.699, 7.552], [8.966, 9.468, 9.162], [2.743, 4.562, 11.271], [1.903, 7.417, 10.235], [4.011, 10.081, 13.94], [9.18, 1.547, 6.274], [5.081, 10.277, 10.441], [6.654, 5.392, 6.529], [7.528, 2.813, 15.822], [5.694, 8.925, 11.192], [1.204, 1.643, 9.026], [6.363, 9.426, 12.528], [7.948, 7.12, 12.761], [4.346, 2.036, 9.492], [6.644, 3.005, 10.32], [7.882, 5.614, 7.535], [3.874, 9.891, 6.559], [2.011, 6.292, 9.024], [3.982, 4.487, 15.082], [6.769, 8.342, 10.125], [5.508, 2.968, 6.391], [2.282, 8.525, 12.626], [10.183, 0.298, 5.925], [0.75, 9.684, 6.488], [4.953, 0.424, 5.856], [8.21, 8.036, 9.487], [9.308, 1.839, 7.873], [2.545, 4.41, 15.742], [0.282, 10.318, 10.865], [1.821, 3.443, 11.958], [0.666, 5.363, 5.416], [6.073, 1.426, 6.538], [3.725, 6.947, 6.721], [9.153, 5.271, 6.69], [5.13, 4.514, 8.53], [2.246, 5.682, 16.741], [8.048, 3.84, 10.131], [10.303, 4.247, 6.231], [4.221, 5.457, 6.264], [9.552, 3.177, 9.948], [10.427, 10.217, 9.357], [9.08, 8.062, 14.914], [5.14, 3.442, 9.797], [3.804, 10.355, 8.123], [1.448, 0.156, 13.774], [2.442, 7.147, 5.785], [4.506, 8.368, 6.484], [0.769, 9.697, 8.121], [0.193, 8.203, 6.022], [7.853, 7.163, 14.418], [7.384, 0.623, 14.396], [7.91, 7.113, 8.185], [4.909, 0.551, 9.073], [4.414, 7.918, 11.257], [7.689, 4.542, 8.756], [2.113, 4.868, 9.764], [3.37, 6.848, 8.318], [2.269, 8.592, 15.348], [9.15, 7.181, 10.502], [2.495, 9.438, 14.025], [0.584, 6.533, 23.945], [0.576, 2.531, 22.377], [0.584, 5.056, 22.561], [4.082, 1.279, 23.958], [7.847, 5.635, 14.909], [5.912, 9.794, 14.593], [2.334, 5.382, 24.377], [0.54, 2.287, 20.372], [7.564, 3.825, 18.709], [9.541, 5.09, 17.117], [5.832, 3.942, 22.851], [5.834, 0.131, 24.384], [0.58, 1.276, 23.957], [7.58, 10.309, 22.563], [9.356, 1.293, 20.009], [1.267, 4.047, 14.822], [2.37, 3.663, 20.617], [0.922, 5.902, 19.128], [4.19, 7.628, 20.287], [4.052, 2.2, 20.267], [7.582, 6.532, 23.948], [4.079, 7.78, 22.37], [0.582, 10.311, 22.556], [7.752, 4.614, 16.601], [2.331, 2.573, 24.332], [7.577, 2.532, 22.372], [5.873, 3.64, 20.758], [7.612, 7.918, 20.239], [5.835, 7.822, 24.325], [7.581, 1.28, 23.956], [4.083, 10.307, 22.569], [2.332, 3.94, 22.856], [7.265, 1.09, 18.462], [3.934, 0.849, 18.568], [9.11, 9.137, 20.582], [5.737, 9.036, 20.59], [5.832, 9.194, 22.853], [9.331, 9.197, 22.842], [5.767, 10.221, 18.699], [2.333, 4.563, 18.632], [6.433, 7.886, 14.816], [4.083, 6.527, 23.952], [2.326, 7.825, 24.323], [9.324, 2.576, 24.334], [7.578, 7.782, 22.363], [9.713, 4.953, 19.124], [3.812, 5.986, 19.144], [9.333, 5.387, 24.375], [4.081, 5.056, 22.562], [9.528, 2.138, 14.162], [9.332, 7.827, 24.313], [2.449, 9.999, 19.111], [4.079, 2.528, 22.372], [2.331, 9.193, 22.848], [4.32, 3.518, 18.76], [2.177, 1.079, 20.345], [0.764, 9.959, 18.092], [2.519, 8.828, 20.679], [5.738, 4.969, 19.212], [9.333, 0.132, 24.373], [5.832, 5.38, 24.376], [5.767, 1.142, 20.371], [4.047, 8.741, 18.56], [7.512, 2.307, 20.133], [2.328, 0.13, 24.376], [9.386, 3.726, 20.744], [7.582, 5.059, 22.56], [0.584, 7.781, 22.359], [5.829, 2.573, 24.327], [9.33, 3.944, 22.856], [0.594, 3.287, 18.666], [8.489, 6.431, 19.36], [2.558, 3.242, 16.913], [2.51, 0.976, 11.437], [0.109, 3.81, 13.222], [9.056, 10.3, 18.536], [7.35, 8.919, 18.466], [2.877, 5.94, 12.11], [10.248, 5.753, 12.532], [4.374, 7.126, 16.355], [9.451, 9.806, 13.06], [0.334, 7.427, 16.729], [4.97, 2.392, 16.456], [8.129, 4.85, 11.374], [1.059, 1.371, 16.099], [5.538, 10.177, 16.505], [5.952, 6.527, 20.396], [6.086, 5.437, 17.28], [9.16, 0.72, 16.389]]}, "run_times": ["melt and quench of 2 cells with the learned potential PET-MAD, 64 runs (161 atoms): 1,954 to 5,116 s each on 4 vCPUs (AMD EPYC, Intel Xeon).", "r²SCAN relaxation, 128 runs (161 atoms): 110 to 1,022 s each on 16 vCPUs (AMD EPYC, Intel Xeon).", "HSE06 single point, 4 runs (161 atoms): 421 to 685 s each on 16 vCPUs (AMD EPYC, Intel Xeon)."]}